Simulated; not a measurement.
{"material": "amorphous P₀.₇Ta₀.₃O₂.₅ on GaN", "family": "amorphous insulators on GaN and silicon carbide", "design": {"channel": "GaN", "host": "P", "guest": "Ta", "share": 0.3, "nitrogen": 0}, "what": "one periodic stack of amorphous P₀.₇Ta₀.₃O₂.₅ and GaN(0001), with two interfaces", "formula": "Ga120Ta9H18N120O84P21", "method": "Quenched from the melt with the learned potential PET-MAD, and partly relaxed in r²SCAN with the channel's inner planes held. The barriers use this stack's line-up, HSE06 edges for the channel, and dielectric-dependent PBE0 edges for the vibrating glass. The channel is two mirrored halves, whose backs are capped with hydrogen and face each other across a gap.", "check_against_measurements": {"summary": "Barriers for holes were compared with 18 photoemission values from three groups, mostly of simple oxides on GaN. A change of insulator within one group's values was 0.63 eV off, against 1.03 eV for predicting no change, but among the metal oxides alone it was hardly better than predicting no change. Barriers for electrons failed the same check (1.6 eV off, no better than no change), and oxynitrides, the interface's own dipole and the other properties are unchecked.", "properties": {"barrier for holes": {"bar": "missed, with an error in a change of 0.63 eV, where 0.5 was allowed and predicting no change gives 1.03", "least_change_taken_as_resolved": "0.65 eV"}}, "failed": {"barrier for electrons": "an error in a change of 1.63 eV, against a bar of 0.50 and 1.60 for predicting no change"}}, "known_limit": "Against 12 measured cases on GaN and SiC, ten of this method's conduction edges were within about 0.8 eV, as often high as low. MgO's was about 3 eV too low, and that of an oxide of Al and Ti 1.5 eV too high. So a change in the barrier for electrons between insulators was no better than predicting none.", "caveats": ["By our own rule, a cell is partly crystallised if its cations' strongest Bragg peak is over half a perfect crystal's. Glassy ones have 0.15 to 0.4 of it, and some lie between.", "The hybrid's gaps of these glasses can miss those of real films by about 2 eV either way. Silica's is 9.9 eV against a measured 8.9 (Afanas'ev and Stesmans, 2000), and MgO's barriers on GaN are 2.3 eV for holes and 0.1 for electrons, against a measured 1.2 and 2.8 (Supardan and colleagues, 2019)."], "quench_ps": 13.8, "partly_crystallised": false, "strongest_bragg_peak_of_the_cations": 0.254, "barriers_ev": {"electrons": 2.869, "holes": 0.68}, "r2scan_gap_at_one_k_point_ev": 1.454, "largest_force_left_ev_angstrom": 0.148, "structure_from_learned_potential": {"lattice_angstrom": [[9.567, 5.524, 0.0], [-9.567, 5.524, 0.0], [0.0, 0.0, 49.757]], "sites_fractional": [["Ga", 0.9989, 0.5005, 0.5624], ["Ga", 0.1718, 0.8359, 0.5638], ["Ga", 0.0064, 0.0067, 0.5645], ["Ga", 0.1643, 0.327, 0.5681], ["Ga", 0.3317, 0.6675, 0.5577], ["Ga", 0.3319, 0.1652, 0.5615], ["Ga", 0.4934, 0.504, 0.5664], ["Ga", 0.6665, 0.8343, 0.563], ["Ga", 0.4972, 0.0037, 0.5637], ["Ga", 0.6665, 0.3464, 0.5653], ["Ga", 0.8344, 0.6705, 0.5623], ["Ga", 0.8288, 0.169, 0.5637], ["N", 0.1641, 0.6652, 0.5496], ["N", 0.3335, 0.9992, 0.5491], ["N", 0.165, 0.168, 0.5494], ["N", 0.3254, 0.4969, 0.5517], ["N", 0.4994, 0.8359, 0.5507], ["N", 0.4981, 0.3392, 0.5522], ["N", 0.6641, 0.6662, 0.551], ["N", 0.835, 0.0032, 0.5521], ["N", 0.6638, 0.1746, 0.5522], ["N", 0.8334, 0.5028, 0.5503], ["N", 0.0036, 0.8376, 0.5521], ["N", 0.0003, 0.3329, 0.5519], ["Ga", 0.1652, 0.6665, 0.5106], ["Ga", 0.3333, 0.9997, 0.5109], ["Ga", 0.166, 0.1671, 0.5114], ["Ga", 0.3318, 0.4968, 0.5119], ["Ga", 0.5011, 0.835, 0.511], ["Ga", 0.5001, 0.3345, 0.5123], ["Ga", 0.6656, 0.6658, 0.5118], ["Ga", 0.8347, 0.0009, 0.5121], ["Ga", 0.6663, 0.1684, 0.5122], ["Ga", 0.8328, 0.4997, 0.5114], ["Ga", 0.0011, 0.8348, 0.5121], ["Ga", 0.0013, 0.3331, 0.5123], ["N", 0.0, 0.5, 0.4988], ["N", 0.1667, 0.8333, 0.4988], ["N", 0.0, 0.0, 0.4988], ["N", 0.1667, 0.3333, 0.4988], ["N", 0.3333, 0.6667, 0.4988], ["N", 0.3333, 0.1667, 0.4988], ["N", 0.5, 0.5, 0.4988], ["N", 0.6667, 0.8333, 0.4988], ["N", 0.5, 0.0, 0.4988], ["N", 0.6667, 0.3333, 0.4988], ["N", 0.8333, 0.6667, 0.4988], ["N", 0.8333, 0.1667, 0.4988], ["Ga", 0.0, 0.5, 0.4595], ["Ga", 0.1667, 0.8333, 0.4595], ["Ga", 0.0, 0.0, 0.4595], ["Ga", 0.1667, 0.3333, 0.4595], ["Ga", 0.3333, 0.6667, 0.4595], ["Ga", 0.3333, 0.1667, 0.4595], ["Ga", 0.5, 0.5, 0.4595], ["Ga", 0.6667, 0.8333, 0.4595], ["Ga", 0.5, 0.0, 0.4595], ["Ga", 0.6667, 0.3333, 0.4595], ["Ga", 0.8333, 0.6667, 0.4595], ["Ga", 0.8333, 0.1667, 0.4595], ["N", 0.1667, 0.6667, 0.4466], ["N", 0.3333, 1.0, 0.4466], ["N", 0.1667, 0.1667, 0.4466], ["N", 0.3333, 0.5, 0.4466], ["N", 0.5, 0.8333, 0.4466], ["N", 0.5, 0.3333, 0.4466], ["N", 0.6667, 0.6667, 0.4466], ["N", 0.8333, 1.0, 0.4466], ["N", 0.6667, 0.1667, 0.4466], ["N", 0.8333, 0.5, 0.4466], ["N", 0.0, 0.8333, 0.4466], ["N", 1.0, 0.3333, 0.4466], ["Ga", 0.1667, 0.6667, 0.4073], ["Ga", 0.3333, 1.0, 0.4073], ["Ga", 0.1667, 0.1667, 0.4073], ["Ga", 0.3333, 0.5, 0.4073], ["Ga", 0.5, 0.8333, 0.4073], ["Ga", 0.5, 0.3333, 0.4073], ["Ga", 0.6667, 0.6667, 0.4073], ["Ga", 0.8333, 1.0, 0.4073], ["Ga", 0.6667, 0.1667, 0.4073], ["Ga", 0.8333, 0.5, 0.4073], ["Ga", 0.0, 0.8333, 0.4073], ["Ga", 1.0, 0.3333, 0.4073], ["N", 0.0, 0.5, 0.3944], ["N", 0.1667, 0.8333, 0.3944], ["N", 0.0, 0.0, 0.3944], ["N", 0.1667, 0.3333, 0.3944], ["N", 0.3333, 0.6667, 0.3944], ["N", 0.3333, 0.1667, 0.3944], ["N", 0.5, 0.5, 0.3944], ["N", 0.6667, 0.8333, 0.3944], ["N", 0.5, 0.0, 0.3944], ["N", 0.6667, 0.3333, 0.3944], ["N", 0.8333, 0.6667, 0.3944], ["N", 0.8333, 0.1667, 0.3944], ["Ga", 0.0, 0.5, 0.3551], ["Ga", 0.1667, 0.8333, 0.3551], ["Ga", 0.0, 0.0, 0.3551], ["Ga", 0.1667, 0.3333, 0.3551], ["Ga", 0.3333, 0.6667, 0.3551], ["Ga", 0.3333, 0.1667, 0.3551], ["Ga", 0.5, 0.5, 0.3551], ["Ga", 0.6667, 0.8333, 0.3551], ["Ga", 0.5, 0.0, 0.3551], ["Ga", 0.6667, 0.3333, 0.3551], ["Ga", 0.8333, 0.6667, 0.3551], ["Ga", 0.8333, 0.1667, 0.3551], ["N", 0.1667, 0.6667, 0.3422], ["N", 0.3333, 1.0, 0.3422], ["N", 0.1667, 0.1667, 0.3422], ["N", 0.3333, 0.5, 0.3422], ["N", 0.5, 0.8333, 0.3422], ["N", 0.5, 0.3333, 0.3422], ["N", 0.6667, 0.6667, 0.3422], ["N", 0.8333, 1.0, 0.3422], ["N", 0.6667, 0.1667, 0.3422], ["N", 0.8333, 0.5, 0.3422], ["N", 0.0, 0.8333, 0.3422], ["N", 1.0, 0.3333, 0.3422], ["H", 0.3333, 1.0, 0.3217], ["H", 0.1667, 0.1667, 0.3217], ["H", 0.3333, 0.5, 0.3217], ["H", 0.5, 0.8333, 0.3217], ["H", 0.6667, 0.6667, 0.3217], ["H", 0.6667, 0.1667, 0.3217], ["H", 0.8333, 0.5, 0.3217], ["H", 0.0, 0.8333, 0.3217], ["H", 1.0, 0.3333, 0.3217], ["Ga", 0.9817, 0.4876, 0.9992], ["Ga", 0.164, 0.8318, 0.9979], ["Ga", 0.9994, 0.9979, 0.0007], ["Ga", 0.1751, 0.3336, 0.9981], ["Ga", 0.3193, 0.6554, 0.9999], ["Ga", 0.3383, 0.1666, 0.0005], ["Ga", 0.5074, 0.4987, 0.0027], ["Ga", 0.6664, 0.8312, 1.0], ["Ga", 0.498, 0.0001, 0.002], ["Ga", 0.6819, 0.3393, 0.0006], ["Ga", 0.8341, 0.6725, 0.0015], ["Ga", 0.8328, 0.161, 0.9993], ["N", 0.1547, 0.6595, 0.0118], ["N", 0.3296, 0.9967, 0.0132], ["N", 0.1689, 0.1651, 0.012], ["N", 0.3369, 0.499, 0.013], ["N", 0.4935, 0.8268, 0.0106], ["N", 0.5071, 0.3288, 0.0135], ["N", 0.6668, 0.6687, 0.0144], ["N", 0.832, 0.9984, 0.0134], ["N", 0.6694, 0.1656, 0.0132], ["N", 0.8339, 0.5092, 0.0149], ["N", 0.0036, 0.8354, 0.0135], ["N", 0.0036, 0.3309, 0.0105], ["Ga", 0.1643, 0.6663, 0.0515], ["Ga", 0.3318, 0.9992, 0.0522], ["Ga", 0.1668, 0.1664, 0.0518], ["Ga", 0.3335, 0.4997, 0.0522], ["Ga", 0.4993, 0.8318, 0.0516], ["Ga", 0.5012, 0.3321, 0.0525], ["Ga", 0.6673, 0.6673, 0.0529], ["Ga", 0.8333, 0.0, 0.0523], ["Ga", 0.6675, 0.167, 0.0523], ["Ga", 0.8337, 0.5016, 0.0532], ["Ga", 0.0012, 0.8337, 0.0522], ["Ga", 0.001, 0.3332, 0.0512], ["N", 0.0, 0.5, 0.0651], ["N", 0.1667, 0.8333, 0.0651], ["N", 0.0, 0.0, 0.0651], ["N", 0.1667, 0.3333, 0.0651], ["N", 0.3333, 0.6667, 0.0651], ["N", 0.3333, 0.1667, 0.0651], ["N", 0.5, 0.5, 0.0651], ["N", 0.6667, 0.8333, 0.0651], ["N", 0.5, 0.0, 0.0651], ["N", 0.6667, 0.3333, 0.0651], ["N", 0.8333, 0.6667, 0.0651], ["N", 0.8333, 0.1667, 0.0651], ["Ga", 0.0, 0.5, 0.1044], ["Ga", 0.1667, 0.8333, 0.1044], ["Ga", 0.0, 0.0, 0.1044], ["Ga", 0.1667, 0.3333, 0.1044], ["Ga", 0.3333, 0.6667, 0.1044], ["Ga", 0.3333, 0.1667, 0.1044], ["Ga", 0.5, 0.5, 0.1044], ["Ga", 0.6667, 0.8333, 0.1044], ["Ga", 0.5, 0.0, 0.1044], ["Ga", 0.6667, 0.3333, 0.1044], ["Ga", 0.8333, 0.6667, 0.1044], ["Ga", 0.8333, 0.1667, 0.1044], ["N", 0.1667, 0.6667, 0.1173], ["N", 0.3333, 1.0, 0.1173], ["N", 0.1667, 0.1667, 0.1173], ["N", 0.3333, 0.5, 0.1173], ["N", 0.5, 0.8333, 0.1173], ["N", 0.5, 0.3333, 0.1173], ["N", 0.6667, 0.6667, 0.1173], ["N", 0.8333, 1.0, 0.1173], ["N", 0.6667, 0.1667, 0.1173], ["N", 0.8333, 0.5, 0.1173], ["N", 0.0, 0.8333, 0.1173], ["N", 1.0, 0.3333, 0.1173], ["Ga", 0.1667, 0.6667, 0.1566], ["Ga", 0.3333, 1.0, 0.1566], ["Ga", 0.1667, 0.1667, 0.1566], ["Ga", 0.3333, 0.5, 0.1566], ["Ga", 0.5, 0.8333, 0.1566], ["Ga", 0.5, 0.3333, 0.1566], ["Ga", 0.6667, 0.6667, 0.1566], ["Ga", 0.8333, 1.0, 0.1566], ["Ga", 0.6667, 0.1667, 0.1566], ["Ga", 0.8333, 0.5, 0.1566], ["Ga", 0.0, 0.8333, 0.1566], ["Ga", 1.0, 0.3333, 0.1566], ["N", 0.0, 0.5, 0.1695], ["N", 0.1667, 0.8333, 0.1695], ["N", 0.0, 0.0, 0.1695], ["N", 0.1667, 0.3333, 0.1695], ["N", 0.3333, 0.6667, 0.1695], ["N", 0.3333, 0.1667, 0.1695], ["N", 0.5, 0.5, 0.1695], ["N", 0.6667, 0.8333, 0.1695], ["N", 0.5, 0.0, 0.1695], ["N", 0.6667, 0.3333, 0.1695], ["N", 0.8333, 0.6667, 0.1695], ["N", 0.8333, 0.1667, 0.1695], ["Ga", 0.0, 0.5, 0.2088], ["Ga", 0.1667, 0.8333, 0.2088], ["Ga", 0.0, 0.0, 0.2088], ["Ga", 0.1667, 0.3333, 0.2088], ["Ga", 0.3333, 0.6667, 0.2088], ["Ga", 0.3333, 0.1667, 0.2088], ["Ga", 0.5, 0.5, 0.2088], ["Ga", 0.6667, 0.8333, 0.2088], ["Ga", 0.5, 0.0, 0.2088], ["Ga", 0.6667, 0.3333, 0.2088], ["Ga", 0.8333, 0.6667, 0.2088], ["Ga", 0.8333, 0.1667, 0.2088], ["N", 0.1667, 0.6667, 0.2217], ["N", 0.3333, 1.0, 0.2217], ["N", 0.1667, 0.1667, 0.2217], ["N", 0.3333, 0.5, 0.2217], ["N", 0.5, 0.8333, 0.2217], ["N", 0.5, 0.3333, 0.2217], ["N", 0.6667, 0.6667, 0.2217], ["N", 0.8333, 1.0, 0.2217], ["N", 0.6667, 0.1667, 0.2217], ["N", 0.8333, 0.5, 0.2217], ["N", 0.0, 0.8333, 0.2217], ["N", 1.0, 0.3333, 0.2217], ["H", 0.3333, 1.0, 0.2422], ["H", 0.1667, 0.1667, 0.2422], ["H", 0.3333, 0.5, 0.2422], ["H", 0.5, 0.8333, 0.2422], ["H", 0.6667, 0.6667, 0.2422], ["H", 0.6667, 0.1667, 0.2422], ["H", 0.8333, 0.5, 0.2422], ["H", 0.0, 0.8333, 0.2422], ["H", 1.0, 0.3333, 0.2422], ["O", 0.4732, 0.2654, 0.8754], ["P", 0.4575, 0.1183, 0.9475], ["O", 0.4717, 0.4892, 0.8692], ["O", 0.6278, 0.1027, 0.697], ["Ta", 0.7848, 0.2547, 0.9395], ["O", 0.1983, 0.5221, 0.9156], ["O", 0.82, 0.381, 0.9716], ["P", 0.4788, 0.7624, 0.6963], ["O", 0.6624, 0.8456, 0.5994], ["O", 0.5416, 0.5773, 0.8064], ["O", 0.0168, 0.8876, 0.7592], ["O", 0.3031, 0.099, 0.5972], ["P", 0.7759, 0.9337, 0.7107], ["O", 0.4156, 0.5843, 0.937], ["O", 0.5532, 0.4417, 0.9142], ["O", 0.7554, 0.8657, 0.645], ["O", 0.9431, 0.919, 0.8647], ["P", 0.6779, 0.9264, 0.8383], ["O", 0.0324, 0.5195, 0.8809], ["O", 0.4874, 0.5771, 0.5997], ["O", 0.0123, 0.7197, 0.8659], ["O", 0.8395, 0.7044, 0.965], ["P", 0.9272, 0.9037, 0.8333], ["Ta", 0.9485, 0.8033, 0.8939], ["O", 0.3781, 0.6553, 0.7174], ["O", 0.7286, 0.0367, 0.8634], ["O", 0.2746, 0.2292, 0.6903], ["P", 0.8721, 0.995, 0.6569], ["O", 0.8043, 0.1776, 0.601], ["O", 0.4142, 0.8562, 0.6921], ["O", 0.8347, 0.8355, 0.7086], ["P", 0.8364, 0.8335, 0.9538], ["O", 0.3414, 0.4167, 0.7252], ["O", 0.5874, 0.9415, 0.8193], ["O", 0.5101, 0.7032, 0.6724], ["O", 0.1098, 0.6186, 0.6431], ["Ta", 0.0156, 0.9736, 0.7308], ["O", 0.4929, 0.1926, 0.8271], ["O", 0.1286, 0.9494, 0.905], ["O", 0.4548, 0.6, 0.7609], ["O", 0.9784, 0.5133, 0.5988], ["P", 0.0539, 0.4235, 0.9003], ["O", 0.9658, 0.9689, 0.9642], ["O", 0.9208, 0.3578, 0.6384], ["O", 0.8172, 0.1425, 0.9618], ["O", 0.6565, 0.5881, 0.636], ["O", 0.3809, 0.1874, 0.9622], ["P", 0.2965, 0.6192, 0.9382], ["P", 0.3245, 0.5338, 0.7392], ["O", 0.0586, 0.0575, 0.6011], ["P", 0.5319, 0.5396, 0.7779], ["O", 0.0444, 0.297, 0.8897], ["P", 0.1258, 0.6761, 0.8666], ["Ta", 0.2131, 0.0453, 0.6717], ["O", 0.4935, 0.0295, 0.9658], ["O", 0.0039, 0.7024, 0.9191], ["O", 0.3134, 0.3118, 0.9057], ["O", 0.6594, 0.4402, 0.8447], ["Ta", 0.3473, 0.8764, 0.6241], ["O", 0.601, 0.2433, 0.9392], ["P", 0.4991, 0.0277, 0.6816], ["P", 0.9815, 0.5196, 0.6293], ["O", 0.146, 0.1756, 0.7334], ["Ta", 0.658, 0.6191, 0.8501], ["O", 0.7538, 0.6583, 0.8809], ["P", 0.5724, 0.2794, 0.8494], ["P", 0.9288, 0.2462, 0.6199], ["O", 0.4817, 0.994, 0.6], ["P", 0.2056, 0.2841, 0.7099], ["O", 0.3722, 0.0369, 0.924], ["O", 0.6237, 0.7781, 0.8512], ["O", 0.8348, 0.6773, 0.5995], ["O", 0.2376, 0.3311, 0.9634], ["O", 0.0649, 0.3135, 0.6054], ["O", 0.7005, 0.8286, 0.9635], ["O", 0.7282, 0.1514, 0.9059], ["O", 0.2327, 0.9265, 0.6474], ["O", 0.81, 0.0214, 0.6838], ["O", 0.8277, 0.9676, 0.8265], ["P", 0.4529, 0.3793, 0.89], ["O", 0.3899, 0.0731, 0.6868], ["O", 0.5876, 0.4658, 0.7632], ["O", 0.8405, 0.8336, 0.9233], ["O", 0.3412, 0.7691, 0.9335], ["O", 0.6138, 0.8517, 0.7145], ["O", 0.0539, 0.966, 0.8176], ["O", 0.664, 0.4174, 0.6011], ["O", 0.9105, 0.1338, 0.6414], ["Ta", 0.1958, 0.8412, 0.9234], ["O", 0.8498, 0.5363, 0.6376], ["O", 0.5024, 0.0031, 0.6515], ["O", 0.5406, 0.4757, 0.9674], ["O", 0.2762, 0.3029, 0.5955], ["O", 0.8538, 0.0282, 0.7338], ["O", 0.226, 0.7631, 0.8898], ["O", 0.6802, 0.2412, 0.8639], ["O", 0.1957, 0.5037, 0.752], ["O", 0.1847, 0.6623, 0.8416], ["O", 0.1752, 0.8455, 0.9615], ["P", 0.643, 0.0957, 0.8787], ["O", 0.4101, 0.7429, 0.627], ["O", 0.1205, 0.9454, 0.7031], ["Ta", 0.3985, 0.4014, 0.9425], ["Ta", 0.5682, 0.7153, 0.6257], ["O", 0.2338, 0.1722, 0.6396], ["O", 0.1159, 0.3313, 0.6979], ["O", 0.8198, 0.7403, 0.8288], ["O", 0.0033, 0.9926, 0.6626], ["P", 0.2148, 0.1581, 0.6094], ["O", 0.2084, 0.8028, 0.5978], ["P", 0.7447, 0.5524, 0.6179], ["O", 0.2269, 0.5744, 0.9662], ["O", 0.4947, 0.998, 0.8812], ["O", 0.95, 0.3996, 0.9244]]}, "structure_after_r2scan": {"lattice_angstrom": [[9.567, 5.524, 0.0], [-9.567, 5.524, 0.0], [0.0, 0.0, 49.757]], "sites_fractional": [["Ga", 0.0001, 0.4981, 0.5622], ["Ga", 0.1747, 0.8334, 0.564], ["Ga", 0.0087, 0.0051, 0.565], ["Ga", 0.1671, 0.3248, 0.5689], ["Ga", 0.3312, 0.6676, 0.5593], ["Ga", 0.3343, 0.1639, 0.5616], ["Ga", 0.4961, 0.5022, 0.5662], ["Ga", 0.668, 0.8326, 0.5631], ["Ga", 0.4997, 0.0028, 0.564], ["Ga", 0.6688, 0.3445, 0.5655], ["Ga", 0.8359, 0.6687, 0.5626], ["Ga", 0.8316, 0.1667, 0.5641], ["N", 0.1637, 0.6625, 0.5492], ["N", 0.336, 0.9977, 0.5491], ["N", 0.167, 0.1667, 0.5496], ["N", 0.3271, 0.4968, 0.5524], ["N", 0.5007, 0.8344, 0.5509], ["N", 0.5004, 0.3376, 0.5521], ["N", 0.6667, 0.6654, 0.5508], ["N", 0.8374, 0.0014, 0.5521], ["N", 0.6672, 0.1736, 0.5524], ["N", 0.8348, 0.5016, 0.5503], ["N", 0.006, 0.8362, 0.5524], ["N", 0.0022, 0.3307, 0.552], ["Ga", 0.1655, 0.6662, 0.5106], ["Ga", 0.3336, 0.9994, 0.511], ["Ga", 0.1661, 0.167, 0.5116], ["Ga", 0.3316, 0.4971, 0.5124], ["Ga", 0.5008, 0.8345, 0.5113], ["Ga", 0.5005, 0.3344, 0.5123], ["Ga", 0.6662, 0.6659, 0.5119], ["Ga", 0.835, 0.0007, 0.5123], ["Ga", 0.6668, 0.1684, 0.5124], ["Ga", 0.833, 0.4997, 0.5115], ["Ga", 0.0015, 0.8347, 0.5124], ["Ga", 0.0014, 0.3326, 0.5126], ["N", 0.0, 0.5, 0.4988], ["N", 0.1667, 0.8333, 0.4988], ["N", 0.0, 0.0, 0.4988], ["N", 0.1667, 0.3333, 0.4988], ["N", 0.3333, 0.6667, 0.4988], ["N", 0.3333, 0.1667, 0.4988], ["N", 0.5, 0.5, 0.4988], ["N", 0.6667, 0.8333, 0.4988], ["N", 0.5, 0.0, 0.4988], ["N", 0.6667, 0.3333, 0.4988], ["N", 0.8333, 0.6667, 0.4988], ["N", 0.8333, 0.1667, 0.4988], ["Ga", 0.0, 0.5, 0.4595], ["Ga", 0.1667, 0.8333, 0.4595], ["Ga", 0.0, 0.0, 0.4595], ["Ga", 0.1667, 0.3333, 0.4595], ["Ga", 0.3333, 0.6667, 0.4595], ["Ga", 0.3333, 0.1667, 0.4595], ["Ga", 0.5, 0.5, 0.4595], ["Ga", 0.6667, 0.8333, 0.4595], ["Ga", 0.5, 0.0, 0.4595], ["Ga", 0.6667, 0.3333, 0.4595], ["Ga", 0.8333, 0.6667, 0.4595], ["Ga", 0.8333, 0.1667, 0.4595], ["N", 0.1667, 0.6667, 0.4466], ["N", 0.3333, 1.0, 0.4466], ["N", 0.1667, 0.1667, 0.4466], ["N", 0.3333, 0.5, 0.4466], ["N", 0.5, 0.8333, 0.4466], ["N", 0.5, 0.3333, 0.4466], ["N", 0.6667, 0.6667, 0.4466], ["N", 0.8333, 1.0, 0.4466], ["N", 0.6667, 0.1667, 0.4466], ["N", 0.8333, 0.5, 0.4466], ["N", 0.0, 0.8333, 0.4466], ["N", 1.0, 0.3333, 0.4466], ["Ga", 0.1667, 0.6667, 0.4073], ["Ga", 0.3333, 1.0, 0.4073], ["Ga", 0.1667, 0.1667, 0.4073], ["Ga", 0.3333, 0.5, 0.4073], ["Ga", 0.5, 0.8333, 0.4073], ["Ga", 0.5, 0.3333, 0.4073], ["Ga", 0.6667, 0.6667, 0.4073], ["Ga", 0.8333, 1.0, 0.4073], ["Ga", 0.6667, 0.1667, 0.4073], ["Ga", 0.8333, 0.5, 0.4073], ["Ga", 0.0, 0.8333, 0.4073], ["Ga", 1.0, 0.3333, 0.4073], ["N", 0.0, 0.5, 0.3944], ["N", 0.1667, 0.8333, 0.3944], ["N", 0.0, 0.0, 0.3944], ["N", 0.1667, 0.3333, 0.3944], ["N", 0.3333, 0.6667, 0.3944], ["N", 0.3333, 0.1667, 0.3944], ["N", 0.5, 0.5, 0.3944], ["N", 0.6667, 0.8333, 0.3944], ["N", 0.5, 0.0, 0.3944], ["N", 0.6667, 0.3333, 0.3944], ["N", 0.8333, 0.6667, 0.3944], ["N", 0.8333, 0.1667, 0.3944], ["Ga", 0.0, 0.5, 0.3551], ["Ga", 0.1667, 0.8333, 0.3551], ["Ga", 0.0, 0.0, 0.3551], ["Ga", 0.1667, 0.3333, 0.3551], ["Ga", 0.3333, 0.6667, 0.3551], ["Ga", 0.3333, 0.1667, 0.3551], ["Ga", 0.5, 0.5, 0.3551], ["Ga", 0.6667, 0.8333, 0.3551], ["Ga", 0.5, 0.0, 0.3551], ["Ga", 0.6667, 0.3333, 0.3551], ["Ga", 0.8333, 0.6667, 0.3551], ["Ga", 0.8333, 0.1667, 0.3551], ["N", 0.1667, 0.6667, 0.3422], ["N", 0.3333, 1.0, 0.3422], ["N", 0.1667, 0.1667, 0.3422], ["N", 0.3333, 0.5, 0.3422], ["N", 0.5, 0.8333, 0.3422], ["N", 0.5, 0.3333, 0.3422], ["N", 0.6667, 0.6667, 0.3422], ["N", 0.8333, 1.0, 0.3422], ["N", 0.6667, 0.1667, 0.3422], ["N", 0.8333, 0.5, 0.3422], ["N", 0.0, 0.8333, 0.3422], ["N", 1.0, 0.3333, 0.3422], ["H", 0.3333, 1.0, 0.3217], ["H", 0.1667, 0.1667, 0.3217], ["H", 0.3333, 0.5, 0.3217], ["H", 0.5, 0.8333, 0.3217], ["H", 0.6667, 0.6667, 0.3217], ["H", 0.6667, 0.1667, 0.3217], ["H", 0.8333, 0.5, 0.3217], ["H", 0.0, 0.8333, 0.3217], ["H", 1.0, 0.3333, 0.3217], ["Ga", 0.9825, 0.4902, 0.9987], ["Ga", 0.1638, 0.8336, 0.9978], ["Ga", 0.9989, 0.999, 0.0003], ["Ga", 0.1733, 0.3342, 0.9983], ["Ga", 0.3188, 0.657, 0.0001], ["Ga", 0.3376, 0.1677, 0.0009], ["Ga", 0.5063, 0.5001, 0.0022], ["Ga", 0.6663, 0.8327, 0.9997], ["Ga", 0.4973, 0.0013, 0.002], ["Ga", 0.6823, 0.3418, 0.0002], ["Ga", 0.8339, 0.6738, 0.0011], ["Ga", 0.8326, 0.1631, 0.9987], ["N", 0.155, 0.6621, 0.012], ["N", 0.3293, 0.9979, 0.0134], ["N", 0.1683, 0.166, 0.0121], ["N", 0.3359, 0.5, 0.013], ["N", 0.4937, 0.8284, 0.0107], ["N", 0.5074, 0.3311, 0.0133], ["N", 0.6664, 0.6698, 0.0141], ["N", 0.8317, 0.0004, 0.0132], ["N", 0.6692, 0.1673, 0.0129], ["N", 0.8343, 0.511, 0.0149], ["N", 0.0031, 0.8368, 0.0134], ["N", 0.0027, 0.3323, 0.0106], ["Ga", 0.1639, 0.6665, 0.0514], ["Ga", 0.3315, 0.9991, 0.0522], ["Ga", 0.1666, 0.1664, 0.0517], ["Ga", 0.3335, 0.4998, 0.0521], ["Ga", 0.4993, 0.832, 0.0515], ["Ga", 0.5015, 0.3327, 0.0523], ["Ga", 0.6672, 0.6674, 0.0527], ["Ga", 0.8332, 0.0004, 0.0521], ["Ga", 0.6676, 0.1673, 0.0521], ["Ga", 0.8337, 0.502, 0.053], ["Ga", 0.001, 0.8337, 0.052], ["Ga", 0.0007, 0.3334, 0.0511], ["N", 0.0, 0.5, 0.0651], ["N", 0.1667, 0.8333, 0.0651], ["N", 0.0, 0.0, 0.0651], ["N", 0.1667, 0.3333, 0.0651], ["N", 0.3333, 0.6667, 0.0651], ["N", 0.3333, 0.1667, 0.0651], ["N", 0.5, 0.5, 0.0651], ["N", 0.6667, 0.8333, 0.0651], ["N", 0.5, 0.0, 0.0651], ["N", 0.6667, 0.3333, 0.0651], ["N", 0.8333, 0.6667, 0.0651], ["N", 0.8333, 0.1667, 0.0651], ["Ga", 0.0, 0.5, 0.1044], ["Ga", 0.1667, 0.8333, 0.1044], ["Ga", 0.0, 0.0, 0.1044], ["Ga", 0.1667, 0.3333, 0.1044], ["Ga", 0.3333, 0.6667, 0.1044], ["Ga", 0.3333, 0.1667, 0.1044], ["Ga", 0.5, 0.5, 0.1044], ["Ga", 0.6667, 0.8333, 0.1044], ["Ga", 0.5, 0.0, 0.1044], ["Ga", 0.6667, 0.3333, 0.1044], ["Ga", 0.8333, 0.6667, 0.1044], ["Ga", 0.8333, 0.1667, 0.1044], ["N", 0.1667, 0.6667, 0.1173], ["N", 0.3333, 1.0, 0.1173], ["N", 0.1667, 0.1667, 0.1173], ["N", 0.3333, 0.5, 0.1173], ["N", 0.5, 0.8333, 0.1173], ["N", 0.5, 0.3333, 0.1173], ["N", 0.6667, 0.6667, 0.1173], ["N", 0.8333, 1.0, 0.1173], ["N", 0.6667, 0.1667, 0.1173], ["N", 0.8333, 0.5, 0.1173], ["N", 0.0, 0.8333, 0.1173], ["N", 1.0, 0.3333, 0.1173], ["Ga", 0.1667, 0.6667, 0.1566], ["Ga", 0.3333, 1.0, 0.1566], ["Ga", 0.1667, 0.1667, 0.1566], ["Ga", 0.3333, 0.5, 0.1566], ["Ga", 0.5, 0.8333, 0.1566], ["Ga", 0.5, 0.3333, 0.1566], ["Ga", 0.6667, 0.6667, 0.1566], ["Ga", 0.8333, 1.0, 0.1566], ["Ga", 0.6667, 0.1667, 0.1566], ["Ga", 0.8333, 0.5, 0.1566], ["Ga", 0.0, 0.8333, 0.1566], ["Ga", 1.0, 0.3333, 0.1566], ["N", 0.0, 0.5, 0.1695], ["N", 0.1667, 0.8333, 0.1695], ["N", 0.0, 0.0, 0.1695], ["N", 0.1667, 0.3333, 0.1695], ["N", 0.3333, 0.6667, 0.1695], ["N", 0.3333, 0.1667, 0.1695], ["N", 0.5, 0.5, 0.1695], ["N", 0.6667, 0.8333, 0.1695], ["N", 0.5, 0.0, 0.1695], ["N", 0.6667, 0.3333, 0.1695], ["N", 0.8333, 0.6667, 0.1695], ["N", 0.8333, 0.1667, 0.1695], ["Ga", 0.0, 0.5, 0.2088], ["Ga", 0.1667, 0.8333, 0.2088], ["Ga", 0.0, 0.0, 0.2088], ["Ga", 0.1667, 0.3333, 0.2088], ["Ga", 0.3333, 0.6667, 0.2088], ["Ga", 0.3333, 0.1667, 0.2088], ["Ga", 0.5, 0.5, 0.2088], ["Ga", 0.6667, 0.8333, 0.2088], ["Ga", 0.5, 0.0, 0.2088], ["Ga", 0.6667, 0.3333, 0.2088], ["Ga", 0.8333, 0.6667, 0.2088], ["Ga", 0.8333, 0.1667, 0.2088], ["N", 0.1667, 0.6667, 0.2217], ["N", 0.3333, 1.0, 0.2217], ["N", 0.1667, 0.1667, 0.2217], ["N", 0.3333, 0.5, 0.2217], ["N", 0.5, 0.8333, 0.2217], ["N", 0.5, 0.3333, 0.2217], ["N", 0.6667, 0.6667, 0.2217], ["N", 0.8333, 1.0, 0.2217], ["N", 0.6667, 0.1667, 0.2217], ["N", 0.8333, 0.5, 0.2217], ["N", 0.0, 0.8333, 0.2217], ["N", 1.0, 0.3333, 0.2217], ["H", 0.3333, 1.0, 0.2422], ["H", 0.1667, 0.1667, 0.2422], ["H", 0.3333, 0.5, 0.2422], ["H", 0.5, 0.8333, 0.2422], ["H", 0.6667, 0.6667, 0.2422], ["H", 0.6667, 0.1667, 0.2422], ["H", 0.8333, 0.5, 0.2422], ["H", 0.0, 0.8333, 0.2422], ["H", 1.0, 0.3333, 0.2422], ["O", 0.4636, 0.263, 0.875], ["P", 0.4515, 0.1174, 0.9482], ["O", 0.4652, 0.4891, 0.8697], ["O", 0.6392, 0.0876, 0.6965], ["Ta", 0.7805, 0.2586, 0.9391], ["O", 0.1813, 0.521, 0.917], ["O", 0.8219, 0.3855, 0.9715], ["P", 0.4943, 0.747, 0.6966], ["O", 0.6697, 0.8401, 0.5995], ["O", 0.5364, 0.5666, 0.8082], ["O", 0.0236, 0.8347, 0.7576], ["O", 0.3081, 0.093, 0.5968], ["P", 0.7905, 0.909, 0.711], ["O", 0.4052, 0.5834, 0.9359], ["O", 0.5462, 0.4365, 0.9142], ["O", 0.7713, 0.8591, 0.6439], ["O", 0.9395, 0.9204, 0.8632], ["P", 0.6649, 0.924, 0.839], ["O", 0.0389, 0.5208, 0.8778], ["O", 0.498, 0.5696, 0.6001], ["O", 0.0091, 0.7212, 0.8655], ["O", 0.836, 0.7061, 0.9646], ["P", 0.9154, 0.9036, 0.832], ["Ta", 0.9448, 0.8055, 0.8929], ["O", 0.3972, 0.6232, 0.7151], ["O", 0.7179, 0.0333, 0.8643], ["O", 0.2789, 0.2055, 0.6923], ["P", 0.8843, 0.9852, 0.6572], ["O", 0.8092, 0.1615, 0.6017], ["O", 0.4263, 0.8389, 0.6949], ["O", 0.8444, 0.8078, 0.7073], ["P", 0.8344, 0.836, 0.9534], ["O", 0.3373, 0.3839, 0.7281], ["O", 0.573, 0.9409, 0.8207], ["O", 0.5292, 0.7023, 0.6711], ["O", 0.1147, 0.6039, 0.6428], ["Ta", 0.0249, 0.9338, 0.7314], ["O", 0.4878, 0.1936, 0.8268], ["O", 0.1244, 0.9525, 0.9043], ["O", 0.4638, 0.5768, 0.7607], ["O", 0.9791, 0.5022, 0.5987], ["P", 0.0407, 0.4267, 0.9002], ["O", 0.9642, 0.9705, 0.964], ["O", 0.9213, 0.3461, 0.6384], ["O", 0.8203, 0.1503, 0.9611], ["O", 0.663, 0.5797, 0.6369], ["O", 0.3739, 0.1848, 0.963], ["P", 0.2878, 0.6207, 0.9382], ["P", 0.3332, 0.5138, 0.7394], ["O", 0.0648, 0.052, 0.6017], ["P", 0.5265, 0.5129, 0.7808], ["O", 0.0253, 0.2929, 0.8928], ["P", 0.1271, 0.6831, 0.8656], ["Ta", 0.2221, 0.0297, 0.6719], ["O", 0.4835, 0.0234, 0.9658], ["O", 1.0, 0.706, 0.9186], ["O", 0.3056, 0.3118, 0.9054], ["O", 0.6531, 0.4397, 0.8453], ["Ta", 0.3596, 0.8682, 0.6237], ["O", 0.5972, 0.2451, 0.9417], ["P", 0.5071, 0.0072, 0.6826], ["P", 0.9846, 0.5081, 0.6292], ["O", 0.1629, 0.133, 0.7368], ["Ta", 0.6496, 0.6186, 0.85], ["O", 0.7493, 0.6618, 0.8807], ["P", 0.5654, 0.2791, 0.8493], ["P", 0.9328, 0.2345, 0.6207], ["O", 0.4932, 0.9943, 0.6004], ["P", 0.205, 0.2452, 0.7141], ["O", 0.3692, 0.0427, 0.924], ["O", 0.6125, 0.7757, 0.8516], ["O", 0.8379, 0.6702, 0.5998], ["O", 0.2294, 0.3313, 0.9632], ["O", 0.0686, 0.3052, 0.6059], ["O", 0.6989, 0.8322, 0.9632], ["O", 0.7166, 0.1502, 0.9063], ["O", 0.2434, 0.9169, 0.646], ["O", 0.8201, 0.0009, 0.6848], ["O", 0.8137, 0.9664, 0.8267], ["P", 0.4462, 0.3775, 0.89], ["O", 0.3981, 0.0531, 0.6868], ["O", 0.5705, 0.4206, 0.7696], ["O", 0.8388, 0.837, 0.9229], ["O", 0.3351, 0.7707, 0.9333], ["O", 0.6282, 0.8306, 0.7153], ["O", 0.0354, 0.9652, 0.8144], ["O", 0.6684, 0.4104, 0.6015], ["O", 0.92, 0.1272, 0.6429], ["Ta", 0.1911, 0.8448, 0.923], ["O", 0.8553, 0.528, 0.6376], ["O", 0.508, 0.9758, 0.6526], ["O", 0.5316, 0.4777, 0.9667], ["O", 0.2811, 0.2967, 0.596], ["O", 0.8688, 0.9955, 0.7349], ["O", 0.2221, 0.7655, 0.8897], ["O", 0.6717, 0.2392, 0.864], ["O", 0.2081, 0.5006, 0.751], ["O", 0.1914, 0.6814, 0.8405], ["O", 0.1718, 0.8482, 0.9613], ["P", 0.6327, 0.0941, 0.879], ["O", 0.4162, 0.7304, 0.6259], ["O", 0.1283, 0.9169, 0.7016], ["Ta", 0.3883, 0.4011, 0.942], ["Ta", 0.5786, 0.7089, 0.6258], ["O", 0.2437, 0.1634, 0.64], ["O", 0.0986, 0.275, 0.7042], ["O", 0.8086, 0.7402, 0.8282], ["O", 0.016, 0.9835, 0.6626], ["P", 0.2216, 0.1522, 0.6099], ["O", 0.2233, 0.7929, 0.5964], ["P", 0.7499, 0.545, 0.6183], ["O", 0.2245, 0.5788, 0.9667], ["O", 0.4843, 0.9975, 0.8814], ["O", 0.93, 0.4151, 0.9218]]}, "definitions": "The barrier for holes is the channel's valence edge less the insulator's, and that for electrons is the insulator's conduction edge less the channel's. By our own rule, the glass's valence edge passes over one filled level for every 20 anions, which in oxides usually puts it 0.2 to 0.7 eV under the highest, and with nitrogen can put it further. Its conduction edge passes over up to as many empty levels that are spread over fewer than ten atoms.", "run_times": ["r²SCAN and HSE06 on the channel's crystal (4 atoms): 11 s on 16 vCPUs (Intel Xeon).", "melt, quench and vibrations of the glass with PET-MAD, 6 runs (105 atoms): 1,469 to 3,062 s each on 4 vCPUs (AMD EPYC, Intel Xeon).", "r²SCAN relaxation of the glass in the DFT code, 6 runs (105 atoms): 200 to 850 s each on 16 vCPUs (AMD EPYC, Intel Xeon).", "levels of the glass in the DFT code, once with HSE06 and twice with dielectric-dependent PBE0, 6 runs (105 atoms): 244 to 574 s each on 16 vCPUs (AMD EPYC, Intel Xeon).", "melt and quench of the insulator on the channel with PET-MAD, 10 runs (282 atoms): 712 to 2,205 s each on 16 vCPUs (AMD EPYC, Intel Xeon).", "r²SCAN relaxation of the stack in the DFT code, 10 runs (372 atoms): 565 to 1,370 s each on 16 vCPUs (AMD EPYC, Intel Xeon)."]}